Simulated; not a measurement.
{"formula": "HfRu4Zn2Ge", "space_group": "P4/mmm", "property": "magnetic moments under pressure", "method": {"name": "r²SCAN, from cells of slightly less and more volume with the shape and atoms relaxed, at 0 K", "program": "dft", "known_error": "In our tests of r²SCAN on three strongly magnetic metals, the net moment's fall with pressure was within 12% of the measured one in two of them, but three times too small in YFe₂, and in 29 crystals whose d ln m/d ln V was 1 or more, another meta-GGA found no magnetic order in half, and typically differed by a factor of two in the rest."}, "notes": ["The values leave out spin–orbit coupling."], "caution": "The crystal's structure or ground state is in some doubt; see the notes after the results.", "values": {"log_moment_slope_with_log_volume": 3.98, "hydrostatic_bulk_modulus_GPa": 211}, "structure": {"cell": {"a": 4.309, "c": 6.139}, "sites": [["Hf", "1a", 0, 0, 0], ["Ru", "4i", 0, 0.5, 0.2689], ["Zn", "1b", 0, 0, 0.5], ["Zn", "1c", 0.5, 0.5, 0], ["Ge", "1d", 0.5, 0.5, 0.5]], "relaxed_in": "r²SCAN", "starting_structure": "a calculated one from the Open Quantum Materials Database"}, "ground_state": {"method": "r²SCAN", "program": "dft", "energy_above_hull_meV_per_atom": 89, "magnetic_order": "ferromagnetic", "kind_of_order_is_decided_in_this_method": false}, "notes_on_the_results": {"notes": ["With 2% less and more volume (steps of 0.02 in ln V), and the shape and atoms relaxed, in the same magnetic order, the pressure changes by +4.43 and −4.03 GPa, which is a bulk modulus of 211 GPa. Each 1% of volume changes a by 0.35% and c by 0.31%.", "The integral of the spin density's size, which is 0.17 μB per atom, changes by −8.06% when squeezed and by +7.87% when stretched, so d ln m/d ln V is 3.98. The net moment changes by −0.078 and +0.075 μB per formula unit.", "The remaining notes are on the crystal's structure and ground state.", "The magnetic order is undecided, since the lowest states are too close to rank with confidence. DFT often gives a metal weak moments that the real one lacks, so this one's may not be real."]}, "run_times": {"this_property": ["r²SCAN relaxation in a fixed cell, 5 runs (8 atoms, 768 k-points, spin-polarised): from 14 s to 46 s (both of those: 3 steps) on 16 vCPUs, summing to 2.0 min."]}}